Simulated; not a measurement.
{"formula": "Ra2LaPaO6", "space_group": "Fm-3m", "property": "band gap", "method": {"name": "HSE06, without phonons or spin–orbit coupling, but for the values that name the coupling", "program": "dft", "known_error": "In our three tests on gaps that end in an empty f level, HSE06 without spin–orbit coupling lay 0 to 1.1 eV above the measured optical gap."}, "notes": ["The change that spin–orbit coupling makes to the gap is from HSE06 made self-consistent with it.", "The remaining notes are on the crystal's structure and ground state.", "Nearly all the compounds of Ra from which the hull is built are copies of like elements' compounds, so a missing competing phase is likelier than usual.", "Few compounds of Pa have been made, so a missing competing phase is likelier than usual."], "structure": {"cell": {"a": 9.101}, "sites": [["Ra", "8c", 0.25, 0.25, 0.25], ["La", "4a", 0, 0, 0], ["Pa", "4b", 0.5, 0.5, 0.5], ["O", "24e", 0.261, 0, 0]], "relaxed_in": "r²SCAN", "starting_structure": "a guess, made by putting other elements into another crystal's structure, with its cell estimated from like compounds, by learned potentials and a fit to DFT's volumes"}, "values": {"band_gap_eV": 4.89, "gap_type": "direct", "valence_top_at": "Γ", "conduction_bottom_at": "Γ", "least_direct_gap_eV": 4.89, "band_gap_with_spin_orbit_eV": 4.5, "least_direct_gap_with_spin_orbit_eV": 4.5}, "ground_state": {"method": "r²SCAN", "program": "dft", "energy_above_hull_meV_per_atom": 0, "band_gap_eV": 3.79, "band_gap_with_spin_orbit_eV": 3.38, "magnetic_order": "none"}, "run_times": {"this_property": ["HSE06 single point with band energies, 2 runs (10 atoms, 3×3×3 k-mesh): 51 s (bands at 1 k-point) and 1.8 min (bands at 3 k-points) on 16 vCPUs (Intel Xeon).", "HSE06+SOC single point with band energies (10 atoms, 3×3×3 k-mesh, bands at 1 k-point): 3.0 min on 32 vCPUs (Intel Xeon).", "Together these used 2.3 vCPU-hours."]}}